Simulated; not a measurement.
{"formula": "SrCuGaF6", "space_group": "C2", "property": "large polarons", "method": {"name": "r²SCAN, by Fröhlich's model and Feynman's solution of it, from the band masses, the Born charges and the vibrations at Γ", "program": "dft", "known_error": "In our tests on six simple semiconductors and halides, the electrons' coupling lay within 20% of the value that follows from measurements in five (listed by Devreese, arXiv:cond-mat/0004497) and was half of it in CuCl (whose measured phonon we took from memory), and holes, edges of d or f bands and compounds of Pb, Bi or Po weren't tested."}, "notes": ["Masses are in electron masses, at the polar phonons' energy from each band edge, and α is the Fröhlich coupling. The model leaves out short-range forces, which can trap a carrier whatever its α.", "Here k is in the reciprocal vectors of the cell that is given.", "The remaining notes are on the crystal's structure and ground state.", "r²SCAN puts Cu's and Ag's filled d levels too high, so such a compound's gap is typically 1 to 2 eV too narrow, and can close."], "caution": "Some of these results are doubtful; see the notes after them.", "structure": {"cell": {"a": 5.4, "b": 9.529, "c": 5.029, "beta": 92.37}, "sites": [["Sr", "2a", 0, 0, 0], ["Cu", "2b", 0, 0.3343, 0.5], ["Ga", "2b", 0, 0.673, 0.5], ["F", "4c", 0.1687, 0.5364, 0.3066], ["F", "4c", 0.1676, 0.8202, 0.3128], ["F", "4c", 0.24, 0.1802, 0.2406]], "relaxed_in": "r²SCAN", "starting_structure": "a calculated one from the Alexandria database"}, "values": {"electron_frohlich_coupling": null, "electron_polaron_binding_meV": null, "electron_polaron_mass_m_e": null, "hole_frohlich_coupling": null, "hole_polaron_binding_meV": null, "hole_polaron_mass_m_e": null, "mean_longitudinal_polar_phonon_meV": null}, "ground_state": {"method": "r²SCAN", "program": "dft", "energy_above_hull_meV_per_atom": 119, "magnetic_order": "none"}, "notes_on_the_results": {"notes": ["A polar vibration is so soft that the coupling depends on small errors in the forces. The lowest polar one lies at 18 cm⁻¹, and its kinetic energy is 51% F and 32% Cu. Adding (2.5 meV)² to the square of each vibration's energy changes the coupling by more than our limit of 8%.", "ε∞ is 2.33 and ε₀ is too large to be sure of, and 1/ε∞ − 1/ε₀, as a mean over directions, is 0.357. The longitudinal polar modes that screen most lie between 4 and 68 meV. One mean stands for them only roughly. Of all this, only ε∞ counts as a value.", "Electrons, at Γ: the conductivity mass is 0.64, and α uses ⟨√m⟩² = 0.64. Summed over the polar modes, α is 7.60, and with a mean phonon of 25 meV the length √(ħ/2mω) is 15.5 Å. The polaron is bound by 224 meV, and its mass is 15. The polaron's binding and mass are unsure, since so strongly coupled a carrier may well trap itself and hop, which a large polaron's model doesn't describe. None of these numbers for the electrons counts as a value, since they rest on that soft vibration.", "Holes, at the zone-boundary point k = (0, 1, 0): the conductivity mass is 15, and α uses ⟨√m⟩² = 19. Summed over the polar modes, α is 44.31, and with a mean phonon of 24 meV the length √(ħ/2mω) is 2.9 Å. The polaron is bound by 4960 meV, and its mass is 3700000. With the band's anisotropy, the coupling is taken to add to the polaron's mass as α = 59.86 would in a round band. By direction and band, the masses run from about 8.4 to 190 or more, so one mass stands for them only roughly. The polaron's binding and mass are unsure, since so strongly coupled a carrier may well trap itself and hop, which a large polaron's model doesn't describe. None of these numbers for the holes counts as a value, since they rest on that soft vibration.", "The lowest vibration at Γ, at 18 cm⁻¹, is too near zero to tell whether the crystal would distort.", "With so narrow a calculated gap, ε∞ and a light band's mass can be far off, and the polarons' values with them."]}, "run_times": {"this_property": ["r²SCAN DFPT Γ-point phonons, permittivity and Born charges with their ground state (9 atoms, 180 k-points, further k-points of its own for the field's response): 28 s on 16 vCPUs (AMD EPYC).", "r²SCAN single point with band energies, 2 runs (9 atoms, 80 k-points, bands at 105 k-points): 23 to 31 s each on 4 vCPUs (Intel Xeon).", "Together these used 11 vCPU-minutes."]}}